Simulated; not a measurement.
{"formula": "TaN", "space_group": "I4_1md", "property": "orbital make-up of the electronic states", "method": {"name": "r²SCAN, with Löwdin's projections of the states", "program": "our DFT code", "known_error": "In our tests on 61 crystals, our DFT code and VASP agreed within 0.05 eV on a centre and 1 point on a share nine times in ten, but another choice of orbitals often changes a share by 10 to 60% of itself, and typically moves a centre by 0.1 eV, or by 0.3 for an early metal's d and 0.7 for a metal's p."}, "notes": ["Our DFT code projects the states on free atoms' orbitals, made orthogonal by Löwdin's method, and our own script averages over energy, so counts and shares are approximate.", "A shell's centre is the mean energy of the middle 80% of its filled states, over all its element's atoms, and its marks are the means around their 10% and 90% points. Its count includes its share of the bonds, so a formally empty shell has one too.", "What a shell has below the lowest energy that is counted, as in the 2s bands of N, O and F, is left out, so its count can be short.", "Energies are from the valence-band top, and states are counted down to −12 eV. A shell may have gaps between its marks, so its centre is a mean and needn't be a level. Weight in a distant band can pull a mark far out, and the centre too.", "The shares of the highest filled and the lowest empty state are means over any states that are degenerate with them. Those within 0.3 eV can differ, since a flatter band nearby can outweigh that state.", "The rest of the states lies in shells that aren't named, such as most elements' outer s, or in no orbital, as between the atoms. Most metals' empty p shells aren't projected on, so their neighbours' counts and shares take in part of that weight.", "These states are calculated without spin–orbit coupling, which would split Ta 5d.", "The remaining notes are on the crystal's structure and ground state.", "With spin–orbit coupling a gap in r²SCAN is usually too narrow, so it needn't be nearer the real one than the gap without."], "values": {"filled_shells": {"Ta 5d": {"electrons_per_atom": 3.3, "centre_eV": -3.77, "lower_mark_eV": -7.6, "upper_mark_eV": -1.0}, "N 2p": {"electrons_per_atom": 4.1, "centre_eV": -5.63, "lower_mark_eV": -7.8, "upper_mark_eV": -3.6}}, "shares_within_0.3_eV_of_the_valence_band_top_percent": {"Ta 5d": 76, "N 2p": 22, "the rest": 2}, "shares_within_0.3_eV_of_the_conduction_band_bottom_percent": {"Ta 5d": 88, "N 2p": 7, "the rest": 4}, "shares_of_the_highest_filled_state_percent": {"Ta 5d": 73, "N 2p": 25, "the rest": 2}, "shares_of_the_lowest_empty_state_percent": {"Ta 5d": 93, "N 2p": 2, "the rest": 5}}, "structure": {"cell": {"a": 2.901, "c": 10.239}, "sites": [["Ta", "4a", 0, 0, 0], ["N", "4a", 0, 0, 0.4185]], "relaxed_in": "r²SCAN", "starting_structure": "a calculated one from the Alexandria database"}, "ground_state": {"method": "r²SCAN", "program": "our DFT code", "energy_above_hull_meV_per_atom": 60, "magnetic_order": "none"}, "notes_on_the_results": {"notes": ["The remaining notes are on the crystal's structure and ground state.", "The crystal lies 60 meV per atom above another structure of this formula, a measured one (COD 2106407) in space group P-62m.", "At its size, the gap in r²SCAN is typically 20 to 40% too narrow, by our tests, and can be under half the real one."]}, "run_times": {"this_property": ["Our DFT code, r²SCAN single point with density of states (4 atoms, 11×11×11 k-mesh, 20×20×20 k-mesh for the density of states): 33 s on 4 vCPUs (AMD EPYC)."]}}